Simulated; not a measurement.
{"formula": "BaCo2O4", "space_group": "Pmmn", "property": "orbital make-up of the electronic states", "method": {"name": "r²SCAN+U (U = 2.3 eV on Co), with Löwdin's projections of the states", "program": "our DFT code", "known_error": "In our tests on eleven compounds of Cr to Ni, VASP's U, which acts on other orbitals than our DFT code's, gave the d states 1 to 9 points more of the valence edge, in one made the lowest empty state another band's, and moved the d states' centre up by up to 0.4 eV and the anion's p down by up to 0.6 in the five where those were compared, while another choice of orbitals often changes a share by 10 to 60% of itself."}, "notes": ["Our DFT code projects the states on free atoms' orbitals, made orthogonal by Löwdin's method, and our own script averages over energy, so counts and shares are approximate.", "A shell's centre is the mean energy of the middle 80% of its filled states, over all its element's atoms, and its marks are the means around their 10% and 90% points. Its count includes its share of the bonds, so a formally empty shell has one too.", "What a shell has below the lowest energy that is counted, as in the 2s bands of N, O and F, is left out, so its count can be short.", "Energies are from the valence-band top, and states are counted down to −12 eV, or −17 for Ba 5p. A shell may have gaps between its marks, so its centre is a mean and needn't be a level. Weight in a distant band can pull a mark far out, and the centre too.", "The U lowers the filled states of the shell that it acts on and raises the empty ones, so these figures depend on its size.", "The shares of the highest filled and the lowest empty state are means over any states that are degenerate with them. Those within 0.3 eV can differ, since a flatter band nearby can outweigh that state.", "The rest of the states lies in shells that aren't named, such as most elements' outer s, or in no orbital, as between the atoms. Most metals' empty p shells aren't projected on, so their neighbours' counts and shares take in part of that weight.", "The empty d shell of Ba is projected on for the shares, and not for the counts.", "The d shell of Ba is wide enough to take in part of the neighbours' states, so its weight in the filled states can be too high.", "These states are calculated without spin–orbit coupling, which would split Ba 5p.", "The remaining notes are on the crystal's structure and ground state.", "In a compound of low-spin Fe, Co or Ni without moments, the gap in r²SCAN+U can be too wide as well as too narrow."], "structure": {"origin_choice": 2, "cell": {"a": 5.736, "b": 12.08, "c": 4.984}, "sites": [["Ba", "2a", 0.25, 0.25, 0.1276], ["Ba", "2b", 0.25, 0.75, 0.4452], ["Co", "4c", 0, 0, 0], ["Co", "4e", 0.25, 0.0022, 0.4993], ["O", "4e", 0.25, 0.0822, 0.8263], ["O", "4e", 0.25, 0.579, 0.1616], ["O", "8g", 0.0021, 0.583, 0.666]], "relaxed_in": "r²SCAN+U (U = 2.3 eV on Co)", "starting_structure": "a guess, made by putting other elements into another crystal's structure, and relaxing or resizing it with learned potentials"}, "values": {"filled_shells": {"Ba 5p": {"electrons_per_atom": 5.8, "centre_eV": -11.65, "lower_mark_eV": -12.3, "upper_mark_eV": -9.9}, "Co 3d": {"electrons_per_atom": 7.2, "centre_eV": -1.97, "lower_mark_eV": -4.8, "upper_mark_eV": -0.4}, "O 2p": {"electrons_per_atom": 5.1, "centre_eV": -3.14, "lower_mark_eV": -5.4, "upper_mark_eV": -0.7}}, "shares_within_0.3_eV_of_the_valence_band_top_percent": {"Co 3d": 55, "O 2p": 41, "Ba 5d": 1, "the rest": 3}, "shares_within_0.3_eV_of_the_conduction_band_bottom_percent": {"Co 3d": 53, "Ba 5d": 22, "O 2p": 14, "the rest": 11}, "shares_of_the_highest_filled_state_percent": {"Co 3d": 51, "O 2p": 46, "Ba 5d": 1, "the rest": 3}, "shares_of_the_lowest_empty_state_percent": {"Co 3d": 43, "Ba 5d": 39, "O 2p": 10, "the rest": 8}}, "ground_state": {"method": "r²SCAN+U", "program": "our DFT code", "energy_above_hull_meV_per_atom": 14, "magnetic_order": "none"}, "notes_on_the_results": {"notes": ["The highest energy at which Ba 5p holds most of the states is −11.15 eV, and the next band begins 4.75 eV above that."]}, "run_times": {"this_property": ["Our DFT code, r²SCAN+U single point with density of states, 2 runs (28 atoms, 75 k-points, 550-point k-mesh for the density of states): 63 to 64 s each on 16 vCPUs (AMD EPYC).", "Of these, the runs added for the analysis of the shells (methods run: r²SCAN+U) used 17 vCPU-minutes.", "Of these, the runs added for the analysis of the band edges (methods run: r²SCAN+U) used 17 vCPU-minutes.", "A calculation may also rest on runs that weren't added for it."]}}